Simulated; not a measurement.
{"formula": "BaY2S4", "space_group": "Pnma", "property": "Bader charges", "method": {"name": "r²SCAN+rVV10, with Bader's analysis of the density", "program": "our DFT code", "known_error": "In our tests on over 100 crystals, our DFT code's and VASP's mean charges of an element differed by 0.01 e in the median, and by about 0.3 e at most, in perchlorates, where our DFT code's match a calculation with all the electrons."}, "notes": ["A Bader charge is not an oxidation state: in a salt it's usually smaller, and in an alloy it also counts how the atoms share the space.", "Our own script averages the atoms' charges, and gives any maximum of the density on a bond between two like atoms of a non-metal or metalloid to those atoms.", "The remaining notes are on the crystal's structure and ground state.", "The gap in r²SCAN+rVV10 is typically 20 to 30% too narrow, by our tests."], "structure": {"cell": {"a": 12.217, "b": 4.031, "c": 14.492}, "sites": [["Ba", "4c", 0.2424, 0.25, 0.1618], ["Y", "4c", 0.0678, 0.25, 0.3916], ["Y", "4c", 0.0788, 0.25, 0.8984], ["S", "4c", 0.0818, 0.25, 0.5774], ["S", "4c", 0.2925, 0.25, 0.8358], ["S", "4c", 0.3748, 0.25, 0.5234], ["S", "4c", 0.478, 0.25, 0.283]], "relaxed_in": "r²SCAN+rVV10", "starting_structure": "a calculated one from the Materials Project"}, "values": {"mean_charges_e": {"Ba": 1.48, "Y": 2.04, "S": -1.39}, "mean_basin_volumes_Å3": {"Ba": 25.6, "Y": 14.5, "S": 30.9}}, "ground_state": {"method": "r²SCAN+rVV10", "program": "our DFT code", "energy_above_hull_meV_per_atom": 0, "magnetic_order": "none"}, "run_times": {"this_property": ["Our DFT code, r²SCAN+rVV10 single point with Bader charges (28 atoms, 81 k-points): 20 s on 16 vCPUs (AMD EPYC)."]}}